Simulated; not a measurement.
{"formula": "MnTa2S6", "space_group": "C2/m", "property": "lattice thermal conductivity", "of": {"temperature_K": 600}, "method": {"name": "the phonons' Boltzmann equation with three-phonon, four-phonon and isotope scattering but none by spins, and wave-like tunnelling between branches, on forces from r²SCAN+rVV10", "program": "The DFT code, phono3py 4.13 and FourPhonon 1.3, with our own scripts for the force constants", "known_error": "In our test of r²SCAN+rVV10 near 300 K on 14 crystals of layers or chains, and none of molecules, it was typically a factor of 1.4 from the measured value, and mostly too high. None of those was a metal or a magnet, or held hydrogen."}, "notes": ["The crystal is taken as perfectly ordered, and any mixing of its elements on one kind of site, as in a solid solution, would usually lower the conductivity, and greatly if their masses differ widely.", "The conductivity is a mean over directions, for the perfect lattice as it is at 0 K, whether or not that survives to this temperature.", "The force constants were fitted to the forces in 40 randomly displaced supercells, without the long-range forces of Born charges, for which the crystal's gap in r²SCAN+rVV10 is too narrow.", "Across weak bonds the value is the least sure: in three layered crystals, other random supercells moved it by 11 to 24%, and the ratio of the best direction to the worst by up to 37%.", "The strongest bonds set the cubic forces' share, which says little of a loosely held atom.", "The carriers' medians are weighted by the heat that each mode carries, and that of the free path needn't be the product of the other two. These medians follow whichever modes still carry the heat, so more scattering can raise them.", "The carriers' speed along a direction is only its part that way, and the figures that name no direction are of the mean.", "Branches are counted from the lowest at each wavevector.", "The phonons' mesh has 1,330 wavevectors, and a listed mode's share of the heat is that of all its equivalent wavevectors together. The modes nearest Γ also stand for the longer waves that the mesh misses, so their shares, and those of the lowest frequencies, depend on the mesh.", "Tunnelling between branches is in the conductivity, and is left out of the shares of the heat and of the medians.", "An element's sites are numbered in the order in which the structure lists them.", "The heat capacity and the diffusivity too are the vibrations' alone.", "Wavevectors q are in the reciprocal axes of the conventional cell.", "The values leave out spin–orbit coupling.", "The remaining notes are on the crystal's structure and ground state.", "r²SCAN+rVV10 can choose the wrong magnetic order, or give one to a crystal that really has none."], "caution": "The crystal's structure or ground state is in some doubt; see the notes after the results.", "structure": {"cell": {"a": 12.085, "b": 3.288, "c": 9.954, "beta": 117.39}, "sites": [["Mn", "2a", 0, 0, 0], ["Ta", "4i", 0.3195, 0, 0.7088], ["S", "4i", 0.0086, 0, 0.2345], ["S", "4i", 0.2123, 0, 0.124], ["S", "4i", 0.3371, 0, 0.4584]], "relaxed_in": "r²SCAN+rVV10", "starting_structure": "a calculated one from the Alexandria database"}, "values": {"conductivity_W_per_m_K": 7.3, "conductivity_by_axis_W_per_m_K": {"a": 1.3, "b": 13, "c": 5.2}, "principal_conductivities_W_per_m_K": [1.1, 7.5, 13], "isotopically_pure_conductivity_W_per_m_K": 7.3, "conductivity_in_100_nm_grains_W_per_m_K": 4.7, "conductivity_by_axis_within_one_100_nm_grain_W_per_m_K": {"a": 0.71, "b": 9.3, "c": 2.8}, "frequency_below_which_heat_is_carried_in_100_nm_grains_cm-1": {"50%": 64, "90%": 170}, "percent_of_heat_by_the_lowest_three_branches_in_100_nm_grains": 66, "lattice_thermal_diffusivity_mm2_per_s": 3.6, "isochoric_heat_capacity_MJ_per_m3_K": 2.05, "heat_carriers": {"median_free_path_nm": 48, "median_speed_km_per_s": 2.8, "median_lifetime_ps": 15, "percent_of_heat_capacity_that_carries_half_the_heat": 1.5}, "heat_carriers_along_the_best_direction": {"median_speed_km_per_s": 2.7, "median_lifetime_ps": 12, "percent_of_heat_capacity_that_carries_half_the_heat": 1.4}, "heat_carriers_along_the_worst_direction": {"median_speed_km_per_s": 1.2, "median_lifetime_ps": 38, "percent_of_heat_capacity_that_carries_half_the_heat": 0.16}, "frequency_below_which_heat_is_carried_cm-1": {"50%": 51, "90%": 121}, "percent_of_heat_by_frequency_cm-1": {"0 to 25": 13, "25 to 50": 36, "50 to 75": 25, "75 to 100": 12, "100 to 125": 5, "125 to 150": 2, "150 to 175": 2, "175 to 200": 0, "200 to 225": 1, "225 to 250": 1, "over 250": 4}, "percent_of_heat_by_branch": {"1": 18, "2": 24, "3": 33, "4": 8, "5": 6, "6": 1, "7 to 27": 9}, "modes_that_carry_the_most_heat": [{"branch": 3, "at": "q = (1/5, 0, 0)", "equivalent_wavevectors": 2, "frequency_cm-1": 22, "speed_km_per_s": 4.7, "lifetime_ps": 130, "percent_of_heat": 2.9}, {"branch": 3, "at": "q = (0, 0, 1/7)", "equivalent_wavevectors": 2, "frequency_cm-1": 29, "speed_km_per_s": 5.3, "lifetime_ps": 88, "percent_of_heat": 2.2}, {"branch": 3, "at": "q = (1/5, 1/19, −1/7)", "equivalent_wavevectors": 4, "frequency_cm-1": 34, "speed_km_per_s": 5.5, "lifetime_ps": 39, "percent_of_heat": 1.9}, {"branch": 3, "at": "q = (0, 1/19, 0)", "equivalent_wavevectors": 2, "frequency_cm-1": 32, "speed_km_per_s": 5.8, "lifetime_ps": 49, "percent_of_heat": 1.6}, {"branch": 3, "at": "q = (1/5, 1/19, 0)", "equivalent_wavevectors": 4, "frequency_cm-1": 34, "speed_km_per_s": 5.3, "lifetime_ps": 30, "percent_of_heat": 1.4}, {"branch": 2, "at": "q = (1/5, 1/19, 0)", "equivalent_wavevectors": 4, "frequency_cm-1": 24, "speed_km_per_s": 3.6, "lifetime_ps": 55, "percent_of_heat": 1.2}, {"branch": 2, "at": "q = (0, 1/19, 1/7)", "equivalent_wavevectors": 4, "frequency_cm-1": 28, "speed_km_per_s": 3.7, "lifetime_ps": 52, "percent_of_heat": 1.1}, {"branch": 3, "at": "q = (0, 1/19, 1/7)", "equivalent_wavevectors": 4, "frequency_cm-1": 38, "speed_km_per_s": 4.8, "lifetime_ps": 26, "percent_of_heat": 1.0}], "heat_capacity_weighted_anharmonic_linewidth_percent_of_frequency": 2.1, "cubic_forces_at_classical_thermal_displacements_percent_of_harmonic": 20, "four_phonon_percent_of_heat_carrying_phonons_scattering": 7, "tunnelling_percent_of_conductivity": 2}, "ground_state": {"method": "r²SCAN+rVV10", "program": "dft", "energy_above_hull_meV_per_atom": 48, "magnetic_order": "antiferromagnetic"}, "notes_on_the_results": {"notes": ["The direction of the lowest principal value lies 9° from a.", "The forces are those of the antiferromagnetic state that was calculated, at 0 K. Its spins then have less symmetry than the crystal, so the fit averages the force constants over their domains, and misses the harmonic forces by 2.9%. Heat that the spins carry is left out, and so is their scattering of phonons. That scattering would lower the lattice's part, above all where the spins are disordered. In our test at 300 K, MnF₂, MnO and MnTe, and NiO and Fe₂O₃ with a U, came out at 0.7 to 1.4 times their measured conductivities, but Cr₂O₃ at 3.4 times.", "The conductivity would be 9% higher without four-phonon scattering, and 4% lower in the relaxation-time approximation.", "Our own correction for the longest sound waves, which phono3py's mesh samples poorly, gives 8% of the conductivity.", "The grains' walls are taken to scatter every phonon. The conductivity in grains includes 0.15 W/(m K) of tunnelling, which was calculated again with the walls' scattering added to the modes' widths. The values by axis within one grain include tunnelling.", "By the fitted force constants, the lowest optical mode at Γ is 73 cm⁻¹, moving the atoms mostly along b, with 78% of its kinetic energy on Ta and 22% on S (15% on S2); and the lowest mode of the waves that double the cell, at q = (1, 0, 1/2), is 28 cm⁻¹, moving the atoms mostly along b, with 62% of its kinetic energy on Ta and 30% on S (11% on S3 and 10% on S1). Under 40 cm⁻¹ the fit can be off by tens of cm⁻¹, and can hide a weak instability. A mode can be low because its atoms are heavy, so these shares needn't show which atom is held most loosely.", "A separate calculation of its harmonic spectrum, by frozen waves, found no imaginary mode at its own wavevectors.", "The remaining notes are on the crystal's structure and ground state.", "Another structure of this formula, one from Alexandria in space group C2/m too but with its atoms arranged differently, lies 15 meV per atom below the crystal.", "A non-collinear magnetic order, of which none was calculated, is likely to be lower.", "The ground state's band edges weren't searched for again with spin–orbit coupling, so its gap with that may be too wide.", "Calculated moments can open a gap as narrow as this crystal's in one that is really a metal, as r²SCAN's do in TaSe₂, though a real gap may also be wider."]}, "run_times": {"this_property": ["Drawing of randomly displaced supercells: 2 s on 4 vCPUs (AMD EPYC).", "r²SCAN+rVV10 single point, 42 runs (spin-polarised): from 95 s (108 atoms, 8 k-points) to 21 min (180 atoms, 12 k-points) on 16 vCPUs, summing to 3.0 h.", "r²SCAN+rVV10 single point, 2 runs (180 atoms, 18 k-points, spin-polarised): 5.6 to 9.6 min each on 32 vCPUs (Intel Xeon).", "phono3py and FourPhonon, phonon Boltzmann transport with three-phonon scattering and randomly sampled four-phonon processes, after a fit of force constants to given forces (9 atoms, 1,330 three-phonon q-points): 7.2 min on 16 vCPUs (AMD EPYC).", "Together these used 58 vCPU-hours."]}}